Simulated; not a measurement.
{"formula": "Sc4SbN3", "space_group": "P6_3/mmc", "property": "lattice thermal conductivity", "of": {"temperature_K": 600}, "method": {"name": "the phonons' Boltzmann equation with three-phonon, four-phonon and isotope scattering but none by electrons, and wave-like tunnelling between branches, on forces from r²SCAN", "program": "The DFT code, phono3py 4.13 and FourPhonon 1.3, with our own scripts for the force constants", "known_error": "In our test on six metals, against the lattice's part in published calculations that have the electrons' scattering, three came within 15% and three were about 2 to 4 times too high, and four carbides and nitrides that we checked for their high values were 4 to 9 times too high."}, "notes": ["The crystal is taken as perfectly ordered, and any mixing of its elements on one kind of site, as in a solid solution, would usually lower the conductivity, and greatly if their masses differ widely.", "The conductivity is a mean over directions, for the perfect lattice as it is at 0 K, whether or not that survives to this temperature.", "The force constants were fitted to the forces in 54 randomly displaced supercells, without the long-range forces of Born charges, which need a gap.", "In r²SCAN the crystal has no gap, or one of under 0.1 eV. Heat that electrons carry, which is most of a good metal's, is left out, and so is their scattering of phonons. In our test, InAs, InSb and black phosphorus, whose calculated gaps are under 0.1 eV, came within 13% of their measured conductivities. Cu, TiC and θ-TaN came within 15% of the lattice's part in published calculations that have that scattering, but W was 4 times as high. Al was about 2 to 3.5 times as high as published even without it. TiN, HfN, TaC and NbC, which were checked for their high values, were 4 to 9 times as high as published lattice parts.", "The strongest bonds set the cubic forces' share, which says little of a loosely held atom.", "The carriers' medians are weighted by the heat that each mode carries, and that of the free path needn't be the product of the other two. These medians follow whichever modes still carry the heat, so more scattering can raise them.", "The carriers' speed along a direction is only its part that way, and the figures that name no direction are of the mean.", "Branches are counted from the lowest at each wavevector.", "The phonons' mesh has 507 wavevectors, and a listed mode's share of the heat is that of all its equivalent wavevectors together. The modes nearest Γ also stand for the longer waves that the mesh misses, so their shares, and those of the lowest frequencies, depend on the mesh.", "Tunnelling between branches is in the conductivity, and is left out of the shares of the heat and of the medians.", "An element's sites are numbered in the order in which the structure lists them.", "The heat capacity and the diffusivity too are the vibrations' alone.", "The supercells' electrons are smeared by 0.2 eV, which weakens any anomaly that comes from the Fermi surface.", "Wavevectors q are in the reciprocal axes of the conventional cell.", "The values leave out spin–orbit coupling."], "values": {"conductivity_W_per_m_K": 5.0, "conductivity_by_axis_W_per_m_K": {"a": 6.3, "b": 6.3, "c": 2.4}, "isotopically_pure_conductivity_W_per_m_K": 5.0, "conductivity_in_100_nm_grains_W_per_m_K": 4.2, "conductivity_by_axis_within_one_100_nm_grain_W_per_m_K": {"a": 5.6, "b": 5.6, "c": 1.3}, "frequency_below_which_heat_is_carried_in_100_nm_grains_cm-1": {"50%": 150, "90%": 276}, "percent_of_heat_by_the_lowest_three_branches_in_100_nm_grains": 21, "lattice_thermal_diffusivity_mm2_per_s": 1.8, "isochoric_heat_capacity_MJ_per_m3_K": 2.79, "heat_carriers": {"median_free_path_nm": 7.2, "median_speed_km_per_s": 2.9, "median_lifetime_ps": 2.5, "percent_of_heat_capacity_that_carries_half_the_heat": 4.4}, "heat_carriers_along_the_best_direction": {"median_speed_km_per_s": 2.2, "median_lifetime_ps": 1.9, "percent_of_heat_capacity_that_carries_half_the_heat": 4.0}, "heat_carriers_along_the_worst_direction": {"median_speed_km_per_s": 4.2, "median_lifetime_ps": 18, "percent_of_heat_capacity_that_carries_half_the_heat": 0.03}, "frequency_below_which_heat_is_carried_cm-1": {"50%": 123, "90%": 269}, "percent_of_heat_by_frequency_cm-1": {"0 to 50": 18, "50 to 100": 24, "100 to 150": 15, "150 to 200": 15, "200 to 250": 14, "250 to 300": 10, "over 300": 5}, "percent_of_heat_by_branch": {"1": 7, "2": 9, "3": 12, "4": 6, "5": 9, "6": 4, "7 to 48": 53}, "modes_that_carry_the_most_heat": [{"branch": 3, "at": "q = (0, 0, 1/3)", "equivalent_wavevectors": 2, "frequency_cm-1": 34, "speed_km_per_s": 7.5, "lifetime_ps": 59, "percent_of_heat": 5.0}, {"branch": 2, "at": "q = (1/13, 0, 1/3)", "equivalent_wavevectors": 12, "frequency_cm-1": 42, "speed_km_per_s": 3.6, "lifetime_ps": 15, "percent_of_heat": 3.3}, {"branch": 5, "at": "q = (1/13, 0, 1/3)", "equivalent_wavevectors": 12, "frequency_cm-1": 68, "speed_km_per_s": 4.6, "lifetime_ps": 8.8, "percent_of_heat": 3.1}, {"branch": 2, "at": "q = (1/13, 0, 0)", "equivalent_wavevectors": 6, "frequency_cm-1": 40, "speed_km_per_s": 4.4, "lifetime_ps": 13, "percent_of_heat": 2.6}, {"branch": 5, "at": "q = (1/13, 0, 0)", "equivalent_wavevectors": 6, "frequency_cm-1": 59, "speed_km_per_s": 4.4, "lifetime_ps": 9.2, "percent_of_heat": 1.8}, {"branch": 6, "at": "q = (0, 0, 1/3)", "equivalent_wavevectors": 2, "frequency_cm-1": 68, "speed_km_per_s": 7.2, "lifetime_ps": 18, "percent_of_heat": 1.5}, {"branch": 1, "at": "q = (1/13, 0, 1/3)", "equivalent_wavevectors": 12, "frequency_cm-1": 40, "speed_km_per_s": 3.1, "lifetime_ps": 9.2, "percent_of_heat": 1.5}, {"branch": 1, "at": "q = (1/13, 0, 0)", "equivalent_wavevectors": 6, "frequency_cm-1": 35, "speed_km_per_s": 3.1, "lifetime_ps": 13, "percent_of_heat": 1.3}], "heat_capacity_weighted_anharmonic_linewidth_percent_of_frequency": 2.1, "cubic_forces_at_classical_thermal_displacements_percent_of_harmonic": 18, "four_phonon_percent_of_heat_carrying_phonons_scattering": 6, "tunnelling_percent_of_conductivity": 5}, "structure": {"cell": {"a": 3.267, "c": 24.265}, "sites": [["Sc", "4e", 0, 0, 0.1533], ["Sc", "4f", "1/3", "2/3", 0.0511], ["Sb", "2c", "1/3", "2/3", 0.25], ["N", "2a", 0, 0, 0], ["N", "4f", "1/3", "2/3", 0.6085]], "relaxed_in": "r²SCAN", "starting_structure": "a calculated one from the Open Quantum Materials Database"}, "ground_state": {"method": "r²SCAN", "program": "dft", "energy_above_hull_meV_per_atom": 121, "magnetic_order": "none"}, "notes_on_the_results": {"notes": ["The conductivity would be 8% higher without four-phonon scattering, and 5% lower in the relaxation-time approximation.", "Our own correction for the longest sound waves, which phono3py's mesh samples poorly, gives 5% of the conductivity.", "The grains' walls are taken to scatter every phonon. The conductivity in grains includes 0.27 W/(m K) of tunnelling, which was calculated again with the walls' scattering added to the modes' widths. The values by axis within one grain include tunnelling.", "Tunnelling isn't calculated again for the mean values without four-phonon scattering and with one isotope of each element, but is held at 0.27 W/(m K).", "By the fitted force constants, the lowest optical mode at Γ is 56 cm⁻¹, moving the atoms mostly perpendicular to c, with 85% of its kinetic energy on Sb and 13% on Sc (11% on Sc1); and the lowest mode of the waves that double the cell, at A, is 29 cm⁻¹, moving the atoms mostly perpendicular to c, with 51% of its kinetic energy on Sc (26% on Sc2 and 25% on Sc1), 37% on Sb and 12% on N. Under 40 cm⁻¹ the fit can be off by tens of cm⁻¹, and can hide a weak instability. A mode can be low because its atoms are heavy, so these shares needn't show which atom is held most loosely.", "A separate calculation of its harmonic spectrum, by frozen waves, found no imaginary mode at its own wavevectors."]}, "run_times": {"this_property": ["Drawing of randomly displaced supercells: 1 s on 4 vCPUs (Intel Xeon).", "r²SCAN single point, 58 runs: from 11 s (48 atoms, 25 k-points) to 2.1 min (80 atoms, 48 k-points) on 16 vCPUs, summing to 33 min.", "phono3py and FourPhonon, phonon Boltzmann transport with three-phonon scattering and randomly sampled four-phonon processes, after a fit of force constants to given forces (16 atoms, 507 three-phonon q-points): 4.0 min on 16 vCPUs (Intel Xeon).", "Together these used 9.9 vCPU-hours."]}}